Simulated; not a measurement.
{"formula": "CsNa2PuCl6", "space_group": "R3", "property": "relaxed structure and formation energy", "method": {"name": "r²SCAN+rVV10", "program": "dft", "known_error": "On compounds of Pa to Cm in our tests, with or without rVV10, it missed over 50 measured formation enthalpies by 0.07 to 0.08 eV per atom and 147 volumes by 2.2% on average."}, "notes": ["A learned potential took the relaxation's first steps, and DFT finished it. No distortion of lower symmetry was looked for, except any that an order of spins or orbitals brings, so the crystal may be unstable against one.", "The values with spin–orbit coupling rest on a further run, with no atom moved and the spins started along c. All the others leave it out. With Pa to Cm we haven't tested the coupling's effect on the formation energy against measurement, and it can differ much between functionals and between programs.", "The hull is built from a list of measured and predicted phases of these elements, in the same method. Most of those were relaxed by a learned potential and then loosely by DFT, which in a few left the potential's cell as it was.", "In our tests the cohesive energies of Th to Cm missed by up to 1 eV per atom.", "The density takes Pu's mass number as 244.", "A label such as Na1 counts that element's sites, in the structure's order.", "The formation energy is relative to bcc Cs, bcc Na, distorted δ-Pu (not its usual form, antiferromagnetic in r²SCAN+rVV10, unlike the real metal) and Cl₂ molecules.", "Our list of phases has no other structure of this formula, so none was compared.", "A partly filled 5f shell has several states in r²SCAN, and a calculation can end in one that is up to 0.1 eV per atom above the lowest, with another gap and another ranking of the magnetic orders.", "The moments on plutonium are the spins alone, without the orbital moment, which opposes the spin and is usually as large or larger. The real moments on plutonium, and their order, may be quite different, or they may vanish. With five 5f electrons plutonium's real moment is about 1 μB at most, and with six it is zero, so a larger spin here doesn't mean a larger real moment.", "Plutonium has no stable isotope, so this crystal is radioactive.", "With spin–orbit coupling a gap in r²SCAN+rVV10 is usually too narrow, so it needn't be nearer the real one than the gap without.", "r²SCAN+rVV10 can choose the wrong magnetic order, or give one to a crystal that really has none."], "caution": "Some of these results are doubtful; see the notes after them.", "values": {"formation_energy_eV_per_atom": -2.308, "energy_above_hull_meV_per_atom": 51, "cohesive_energy_eV_per_atom": 3.77, "band_gap_eV": 1.1, "gap_is_direct": true, "least_direct_gap_eV": 1.1, "density_g_per_cm3": 3.62, "volume_Å3_per_atom": 29.2, "magnetic_order": "ferromagnetic", "kind_of_order_is_decided_in_this_method": false, "net_moment_μB_per_formula_unit": 5.0, "formation_energy_with_spin_orbit_eV_per_atom": -2.297, "band_gap_with_spin_orbit_eV": 0.95, "dimensions_of_bonding": 3, "is_polar": true, "nearest_neighbours_Å": {"Na–Cl": 2.73, "Pu–Cl": 2.73, "Cs–Cl": 3.35}, "neighbours": {"Cs": "9 Cl (3 at 3.35, 3 at 3.65 and 3 at 3.95 Å) [3 more Cl at 4.45 Å]", "Na1": "6 Cl (3 at 2.73 and 3 at 2.82 Å) [NaCl₆ octahedron, angles 78 to 103°]", "Na2": "6 Cl (3 at 2.76 and 3 at 2.84 Å) [NaCl₆ octahedron, angles 76 to 105°]", "Pu": "6 Cl (3 at 2.73 and 3 at 2.75 Å) [PuCl₆ octahedron, angles 79 to 103°]", "Cl1": "1 Pu at 2.75 Å, 2 Na at 2.76 and 2.82 Å and 1 Cs at 3.65 Å", "Cl2": "2 Na at 2.73 and 2.84 Å, 1 Pu at 2.73 Å and 2 Cs at 3.35 and 3.95 Å"}, "shortest_distances_of_other_pairs_Å": {"Na–Pu": 3.83}, "lowest_mixture_of_other_formulas": [{"formula": "Cs2NaPuCl6", "space_group": "Fm-3m", "share_of_atoms": 0.5, "formation_energy_eV_per_atom": -2.423, "structure_is_by_analogy": true}, {"formula": "NaCl", "space_group": "Fm-3m", "share_of_atoms": 0.3, "formation_energy_eV_per_atom": -2.147, "structure_is_from": "the Materials Project"}, {"formula": "PuCl3", "space_group": "P6_3/m", "share_of_atoms": 0.2, "formation_energy_eV_per_atom": -2.514, "structure_is_from": "the Materials Project"}], "energy_above_that_mixture_meV_per_atom": 51}, "structure": {"cell": {"a": 7.191, "c": 19.561}, "sites": [["Cs", "3a", 0, 0, 0], ["Na", "3a", 0, 0, 0.2174], ["Na", "3a", 0, 0, 0.7366], ["Pu", "3a", 0, 0, 0.541], ["Cl", "9b", 0.0007, 0.3366, 0.4743], ["Cl", "9b", 0.1301, 0.7842, 0.3015]], "relaxed_in": "r²SCAN+rVV10", "before_relaxation": {"source": "a calculated one from the Alexandria database", "space_group": "R3", "cell": {"a": 7.353, "c": 20.303}, "sites": [["Cs", "3a", 0, 0, 0], ["Na", "3a", 0, 0, 0.2115], ["Na", "3a", 0, 0, 0.7286], ["Pu", "3a", 0, 0, 0.5331], ["Cl", "9b", 0.0006, 0.3255, 0.4659], ["Cl", "9b", 0.1219, 0.7679, 0.2901]]}}, "notes_on_the_results": {"notes": ["Through its 6 Cl, Na1 shares edges with 3 Pu, and corners with 6 Na (Na–Cl–Na 130 to 165°). Through its 6 Cl, Na2 shares a face with 1 Pu, and corners with 6 Na (Na–Cl–Na 130 to 165°) and 3 Pu. Through its 6 Cl, Pu shares a face with 1 Na, edges with 3 Na, and corners with 3 Na. That count leaves out Cs.", "The magnetic order is undecided, since the lowest states are too close to rank with confidence. The spins lie 7.1 Å or more apart and hardly couple, so they would be paramagnetic at all but the lowest temperatures.", "A distortion to a lower symmetry strains the crystal by up to 0.5% and shifts atoms by up to 0.03 Å, which is averaged out in the structure that is given. Before that averaging, Pu has 6 Cl at 2.72 to 2.76 Å.", "The band gap is direct, at the zone-boundary point k = (0, 0.5, 1). Both edges of the gap belong to the majority spin. The valence bands are as high at the zone-boundary point k = (0.5, 0, 0.5), to within 0.01 eV. r²SCAN puts the filled 5f levels of plutonium too high and the empty ones too low, so the real gap may be much wider than r²SCAN's, as it was by 1.5 to 2 eV in our tests of three dioxides. Here k is in the reciprocal axes of the conventional cell."]}, "run_times": {"relaxation_and_ground_state": ["The learned potential PET-OMat, first guess at the structure, which DFT may not use (10 atoms): 8 s on 4 vCPUs (Intel Xeon).", "r²SCAN+rVV10 single point, 2 runs (10 atoms, spin-polarised): 77 s (4×4×4 k-mesh, light settings) and 2.0 min (50 k-points) on 4 vCPUs (Intel Xeon).", "r²SCAN+rVV10 single point, 9 runs (spin-polarised): from 26 s (20 atoms, 32 k-points, light settings) to 17 min (20 atoms, 100 k-points) on 16 vCPUs (Intel Xeon), summing to 41 min.", "r²SCAN+rVV10 relaxation, 2 runs (spin-polarised, 7 steps): 4.6 min (10 atoms, 4×4×4 k-mesh) and 22 min (20 atoms, 100 k-points) on 16 vCPUs (Intel Xeon).", "r²SCAN+rVV10 single point with band energies, 3 runs (10 atoms, spin-polarised): from 3.2 min (3×3×3 k-mesh, bands at 17 k-points) to 4.5 min (150 k-points, bands at 158 k-points) on 16 vCPUs (Intel Xeon), summing to 12 min.", "r²SCAN+rVV10+SOC single point with band energies, 2 runs (10 atoms, 3×3×3 k-mesh): 4.2 min (bands at 17 k-points) and 14 min (with a search for the band edges over many further k-points) on 16 vCPUs (Intel Xeon).", "Together these used 26 vCPU-hours."]}}